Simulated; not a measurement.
{"formula": "CdSe", "space_group": "P6_3mc", "property": "point defect", "of": {"defect": "Y on Cd's site", "site": ["Cd", "2a", 0, 0, 0]}, "method": {"name": "HSE06 supercell at one k-point, with the atoms held where r²SCAN+rVV10 left them after a search in PBEsol, and corrected for its size", "program": "VASP 6.6.1, with our DFT code for the band gap and the permittivities, and pydefect 0.10.1 for the correction", "known_error": "Twenty donors' levels were 0.13 eV from measured ones on average, but the eight deeper than 0.1 eV were 0.3 off and the worst 1.2."}, "notes": ["Only the nearest neighbours are listed, so longer bonds may be left out.", "A shallow level's depth isn't the hybrid's own, since the model takes its mass and permittivity from the study in r²SCAN.", "The remaining notes are on the crystal's structure and ground state.", "A crystal with this formula and space group has been made, but this one began from another, predicted structure, and needn't have the same arrangement of atoms."], "caution": "Some of these results are doubtful; see the notes after them.", "values": {"host_band_gap_eV": 1.55, "stable_charges": [1, 0], "transition_levels": [{"charges": "+1/0", "above_valence_band_eV": 1.54, "below_conduction_band_eV": 0.02, "kind": "shallow donor"}]}, "structure": {"cell": {"a": 4.316, "c": 14.081}, "sites": [["Cd", "2a", 0, 0, 0], ["Cd", "2b", "1/3", "2/3", 0.2501], ["Se", "2a", 0, 0, 0.1877], ["Se", "2b", "1/3", "2/3", 0.4379]], "relaxed_in": "r²SCAN+rVV10", "starting_structure": "a calculated one from the Open Quantum Materials Database"}, "ground_state": {"method": "r²SCAN+rVV10", "program": "our DFT code", "energy_above_hull_meV_per_atom": 0, "magnetic_order": "none"}, "notes_on_the_results": {"notes": ["Charges from +1 to −1 were calculated, in a supercell of 56 atoms whose images lie 11.4 Å apart. There, at one mean-value k-point, away from Γ, VASP relaxed nine defect structures with PBEsol, and then, with r²SCAN+rVV10, the best at each charge that the defect held. A relaxation stops, often at its first step in the second functional, once it is predicted to gain under 4 meV more in the first or 8 meV in the second, and that gain is counted. One that runs out of steps may have up to 50 meV left. The size correction (after Kumagai and Oba) uses a static permittivity of 9.7 to 9.9 by axis. Of two sites it is on the one that is lowest at a charge of +1, by 0.01 eV in PBEsol. Its other charges were started only there, and on another site its levels may differ.", "VASP then ran HSE06 on two of the defect's structures and on the perfect cell, with the atoms held. Those are the states that were stable in r²SCAN or might become so, and the hybrid hasn't tested any other charge. The valence-band top is the perfect cell's highest level, moved by r²SCAN's step from its k-point to the true top, and the gap of 1.6 eV is HSE06's by our DFT code.", "As the Fermi level rises through the gap, the defect's charge goes from +1 to 0. (+1/0) is shallow: no deeper state of its electron was found, and a hydrogen-like model with a calculated band mass of 0.11 free-electron masses binds it by roughly 0.016 eV. No negative state was found to be stable in the gap.", "Counting from the valence-band top, the study from r²SCAN+rVV10's energies, in the same gap, has (+1/0) shallow, about 0.016 eV from the conduction-band bottom by a hydrogen-like model.", "At a charge of +1, it has 4 Se at 2.72 Å, where Cd had 4 Se at 2.64 Å.", "In HSE06 some of the charge is in a band at a charge of 0, so that state is left out.", "At a charge of −1 the extra electrons spread widely from each of the search's usual starting structures that settled in PBEsol, whose conduction band lies too low. So three distorted starting structures were relaxed again at a k-point where that band lies 0.90 eV higher. The lowest structure that kept those electrons localised was relaxed in r²SCAN+rVV10 at the usual k-point, but gave no such state there. A DX centre isn't ruled out.", "These further numbers aren't settled. A state at a charge of 0 isn't counted, since some of the charge is in a band. If it is counted, then by HSE06's own states, at +1 and 0, (+1/0) lies 0.82 eV inside the conduction band. The energy of so spread an electron depends on the cell. At its one k-point, the perfect crystal's lowest empty level lies 1.07 eV above the conduction-band bottom, and the electron gains up to 0.08 eV by exchange with itself.", "The remaining notes are on the crystal's structure and ground state.", "At its size, the gap in r²SCAN+rVV10 is typically 20 to 40% too narrow, by our tests, and can be under half the real one."]}, "run_times": {"this_property": ["Our DFT code, r²SCAN single point, 2 runs (8 atoms): 8 s (54 k-points) and 14 s (243 k-points) on 4 vCPUs (AMD EPYC).", "Our DFT code, r²SCAN single point with band energies, 3 runs (8 atoms): from 9 s (54 k-points, bands at 3 k-points) to 13 s (54 k-points, bands at 46 k-points) on 4 vCPUs (AMD EPYC), summing to 34 s.", "Our DFT code, HSE06 single point (8 atoms, 98 k-points): 45 s on 16 vCPUs (AMD EPYC).", "Our DFT code, r²SCAN DFPT Γ-point phonons, permittivity and Born charges with their ground state (8 atoms, 147 k-points, 400-point k-mesh for the density and further k-points of its own for the field's response): 86 s on 16 vCPUs (AMD EPYC).", "pydefect, finite-size charge corrections, 10 runs: 2 s each on 4 vCPUs, summing to 20 s.", "Its runs, timed or not, include those on the perfect crystal, and the semilocal search for the defect's structures."]}}